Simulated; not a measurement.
{"formula": "DyTc2", "space_group": "P6_3/mmc", "property": "electron–phonon coupling and superconductivity", "method": {"name": "An attempt at harmonic phonons and their coupling to the electrons by linear response in r²SCAN, without spin–orbit coupling", "program": "our DFT code", "known_error": "In our tests, several metals that have been made had an imaginary phonon in PBEsol, and of the 48 that didn't, three had one in r²SCAN."}, "notes": ["The remaining notes are on the crystal's structure and ground state.", "Dy is calculated as trivalent, with its 4f electrons held in the core, so their moment and levels are left out. Its PAW file is pslibrary's, regenerated with an added f projector that was set by agreement with VASP."], "structure": {"cell": {"a": 5.349, "c": 8.81}, "sites": [["Dy", "4f", "1/3", "2/3", 0.0625], ["Tc", "2a", 0, 0, 0], ["Tc", "6h", 0.8288, 0.6576, 0.25]], "relaxed_in": "r²SCAN", "starting_structure": "a calculated one from the Materials Project"}, "values": {"electron_phonon_coupling_lambda": null, "superconducting_temperature_without_4f_moments_K": null}, "ground_state": {"method": "r²SCAN", "program": "our DFT code", "energy_above_hull_meV_per_atom": 0, "magnetic_order_without_4f_moments": "none"}, "notes_on_the_results": {"notes": ["No value is given. In r²SCAN it has an imaginary harmonic phonon, of 9.4i meV at q = (0.33, 0.33, 0) in the reciprocal axes of the cell that is given. The crystal may distort, or be held by its atoms' own motion, or the functional may be wrong. Over the two modes of that frequency, Tc has 99% of the atoms' mean square displacement. That displacement is 99% in the plane of a and b. Of the mean square motion between Tc and its nearest neighbours (Tc), 42% is along the bonds and the rest across them."]}, "run_times": {"this_property": ["Our DFT code, r²SCAN single point, 2 runs (12 atoms): 7 s (75 k-points) and 18 s (486 k-points) on 4 vCPUs (AMD EPYC).", "Our DFT code, r²SCAN relaxation, 2 runs (12 atoms, 5 steps): 13 s (245 k-points) and 15 s (486 k-points) on 16 vCPUs.", "Our DFT code, r²SCAN DFPT electron–phonon coupling with its ground state, Boltzmann resistivity and Eliashberg equations, stopped early after an imaginary phonon (12 atoms, 144 k-points, 18-point q-mesh): 4.2 min on 60 vCPUs (Intel Xeon).", "Together these used 4.3 vCPU-hours."]}}